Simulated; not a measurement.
{"material": "amorphous SiO₂/largely crystalline HfO₂ with an oxide layer of 50% B and 50% Dy", "family": "dipole layers between amorphous silica and largely crystalline hafnia", "design": {"dopant": "B", "codopant": "Dy", "share": 50}, "added_cations_1e14_per_cm2": {"B": 3.63, "Dy": 3.63}, "method": "Learned potentials made this structure. NEP89 quenched the two films, and PET-MAD relaxed them, and then, with every mass set to 25 u, melted the middle of the stack at 5000 K, held it at 3200 K for 4.5 ps, cooled it to 1400 K in 9 ps and then to 100 K, and relaxed it. r²SCAN in our DFT code at 500 eV (PAW, Γ point, dipole correction) then relaxed it for up to 12 steps, towards 0.12 eV/Å. Atoms tagged 0 stayed where the potentials put them, and those tagged 2 moved as one body. The undoped stacks' and crystalline oxides' values were calculated beforehand in our DFT code, with the same PAW files. A threshold shift is the vacuum step of a blank, which is the same stack with a layer of HfO₂, less this stack's. The learned potential is poor for open 4f shells, so it melted Y in place of Dy, and only the DFT relaxation tells the two apart. There Dy is trivalent, with its 4f electrons held in the core, so their levels are left out of the gap.", "check_against_measurements": "This method missed its check: for six elements, differences between mean shifts were 0.32 V off, where 0.25 was allowed and predicting no change gives 0.44. That supports a large change's direction, and not its size. The other quantities are unchecked. No measured shift was compared for B. Measured with Dy alone, in other stacks: about −0.25 V from a 1 nm cap, of which an unknown share reached the interface (Van Elshocht et al., Journal of Vacuum Science and Technology B 27, 209, 2009).", "limits": "There is no silicon channel, gate metal or fixed charge, and the layer was put at the interface by hand. The potentials have no explicit long-range electrostatics. PET-MAD's energies favour large dipoles more than r²SCAN's do, so it probably exaggerates differences between layers. The slab's free faces can set its gap. The melt's height is fixed by an assumed volume for each oxide, which the added thickness mostly repeats.", "note": "This is one small glass. Its step scatters from glass to glass by 0.6 to 1.2 V, depending on the layer, so only the mean of many is a prediction. A state's shares are as our DFT code divides it among the atoms, and another division would give other shares.", "caution": "Some of these results are doubtful; see the notes after them.", "zero_of_the_shifts": "The blank only adds HfO₂ to HfO₂, which should shift nothing, yet its vacuum step lies 0.26 ± 0.05 V from that of the stack with no layer, for an unknown cause. So the zero of these shifts is unsure by about that much, and those from the blank were mostly more negative than the measured ones.", "threshold_shift_of_all_cells_V": {"mean": -0.361, "standard_error": 0.077, "cells": 128, "mean_from_the_stack_with_no_layer": -0.097}, "r2SCAN": {"vacuum_step_hafnia_less_silica_eV": -1.263, "slab_gap_eV": 3.995, "highest_filled_state_shares": {"O": 0.95, "Si": 0.03, "Hf": 0.0, "B": 0.01, "Dy": 0.02}, "lowest_empty_state_shares": {"O": 0.39, "Si": 0.0, "Hf": 0.61, "B": 0.0, "Dy": 0.0}, "threshold_shift_V": 0.489, "largest_force_left_eV_per_angstrom": 0.089, "dopants": {"B": {"effective_coordination_number": 2.97, "oxygen_bond_angstrom": 1.376, "share_of_its_oxygens_on_Si": 0.25, "share_of_its_oxygens_on_Hf": 0.33}, "Dy": {"effective_coordination_number": 5.21, "oxygen_bond_angstrom": 2.273, "share_of_its_oxygens_on_Si": 0.44, "share_of_its_oxygens_on_Hf": 0.39}}, "Si_O_Si_bridges": 41, "oxygens_on_one_Si": 13, "O_O_bonds": 0}, "structure_from_the_learned_potentials": {"cell_angstrom": [10.5, 10.5, 29.0], "elements": "O O O O O O Si O O O O Si O Si O O O O O O Si Si O O O Si O O Si Si O O Si O O O Si Si O O O Si O Si O Si O O O O O Si Si Si O O Si Si O Si O Si O Si O O O Si O O O Si O O O Hf O O O Hf Hf Hf O O O Hf Hf O O O O O O O O O O O Hf O O Hf O Hf O Hf O O Hf Hf O O Hf O O Hf Hf Hf O O O O O Hf Hf Hf O O O O O O Hf O O O Hf Hf O O Hf Hf O O O O O O O B B O B B O Dy O O Dy O Dy O Dy O", "tags": "10001101011011010100010001101011110100110100101110011000110110110010001012112222121121221212222111111221211221212112211222212111121221121112221211111111111111111111", "positions_angstrom": [[3.442, 6.43, 12.282], [0.661, 9.747, 8.267], [6.392, 0.08, 6.002], [7.056, 6.276, 7.892], [10.268, 2.596, 11.919], [6.594, 4.708, 9.892], [3.548, 4.322, 8.514], [8.947, 0.375, 11.788], [1.014, 5.761, 5.644], [1.486, 8.943, 10.622], [7.388, 8.929, 13.254], [2.032, 4.522, 5.943], [10.22, 4.837, 14.492], [6.66, 9.683, 9.976], [0.21, 8.219, 6.149], [8.702, 2.293, 9.628], [8.786, 9.761, 6.992], [3.661, 5.167, 9.928], [6.623, 9.384, 8.416], [3.448, 2.837, 9.161], [7.683, 5.137, 8.823], [5.965, 5.742, 16.145], [4.848, 4.446, 7.544], [6.923, 8.059, 6.066], [3.56, 4.6, 5.291], [10.305, 5.777, 9.522], [7.796, 3.68, 19.783], [0.083, 6.417, 8.055], [1.534, 10.183, 9.578], [8.781, 2.547, 8.016], [7.11, 8.361, 10.676], [3.092, 3.852, 12.395], [2.694, 9.179, 15.457], [4.489, 5.0, 16.188], [0.452, 0.403, 5.888], [0.822, 0.482, 13.038], [10.4, 6.648, 6.445], [6.131, 1.59, 6.569], [10.41, 4.202, 9.909], [9.483, 8.149, 11.676], [1.228, 3.154, 5.494], [3.864, 4.981, 11.586], [7.602, 1.926, 7.128], [0.953, 1.858, 6.455], [0.731, 6.524, 10.574], [5.069, 4.354, 5.938], [8.722, 6.014, 9.737], [6.119, 6.804, 15.013], [8.118, 3.879, 11.7], [2.431, 1.623, 7.064], [10.278, 2.245, 7.509], [10.42, 0.981, 11.798], [9.372, 3.287, 10.795], [3.51, 1.493, 8.257], [5.62, 2.829, 5.617], [5.017, 1.381, 7.723], [7.91, 7.955, 12.074], [6.934, 5.009, 11.492], [8.871, 6.285, 5.959], [2.458, 6.887, 13.471], [0.772, 0.842, 10.387], [7.275, 6.494, 6.3], [7.492, 6.382, 12.157], [0.554, 7.874, 11.439], [2.263, 4.556, 7.555], [8.531, 4.134, 7.884], [6.192, 0.419, 10.766], [10.399, 9.663, 6.821], [6.222, 5.468, 5.545], [3.064, 0.186, 9.066], [1.15, 7.625, 12.905], [7.186, 9.444, 6.881], [5.203, 2.424, 14.043], [4.131, 10.085, 23.697], [4.212, 6.502, 19.955], [9.419, 7.821, 19.53], [9.368, 2.439, 21.695], [7.628, 7.645, 23.651], [7.634, 10.088, 23.699], [5.879, 3.686, 23.279], [6.057, 2.483, 19.638], [7.63, 1.028, 22.174], [5.901, 6.525, 17.731], [7.696, 1.184, 20.058], [4.129, 2.392, 23.646], [0.466, 10.225, 17.666], [4.134, 6.273, 22.173], [9.381, 10.409, 21.885], [2.321, 6.495, 18.08], [4.128, 4.836, 23.705], [3.118, 7.954, 14.479], [2.374, 2.432, 21.694], [0.634, 4.832, 23.709], [9.376, 7.686, 21.694], [5.883, 10.41, 21.882], [10.167, 0.49, 15.844], [5.589, 4.179, 18.782], [8.464, 1.539, 14.616], [2.237, 2.246, 19.564], [7.538, 6.493, 19.928], [2.745, 3.834, 18.445], [5.883, 8.938, 23.271], [5.876, 2.436, 21.691], [4.025, 5.286, 18.181], [7.629, 4.837, 23.709], [9.462, 2.512, 19.548], [7.204, 4.753, 16.438], [0.624, 2.39, 23.65], [9.378, 3.687, 23.284], [5.882, 7.91, 19.398], [5.882, 5.157, 21.889], [6.088, 9.224, 17.776], [7.631, 6.276, 22.179], [4.076, 9.328, 16.307], [0.639, 3.693, 19.726], [2.384, 8.935, 23.272], [0.634, 6.27, 22.177], [7.728, 10.386, 18.301], [4.16, 1.518, 19.926], [2.39, 7.682, 21.687], [7.623, 2.394, 23.652], [4.138, 7.643, 23.645], [9.382, 5.16, 21.897], [2.402, 7.837, 19.587], [4.13, 1.024, 22.172], [0.659, 5.13, 18.312], [0.641, 6.491, 20.06], [7.603, 8.982, 19.806], [0.582, 1.191, 20.089], [0.639, 7.641, 23.644], [2.304, 0.818, 18.048], [2.382, 5.154, 21.887], [9.382, 8.939, 23.277], [0.795, 8.984, 19.369], [4.011, 9.056, 19.255], [0.632, 10.082, 23.702], [7.746, 5.083, 18.353], [4.333, 0.21, 17.75], [5.597, 0.18, 14.409], [2.379, 10.406, 21.883], [0.63, 1.022, 22.176], [2.38, 3.686, 23.279], [1.498, 8.955, 16.519], [5.883, 7.685, 21.687], [5.445, 4.777, 12.048], [2.034, 5.6, 14.41], [1.125, 4.612, 16.348], [1.471, 2.228, 14.607], [9.399, 1.15, 18.094], [8.833, 0.533, 15.498], [0.878, 5.126, 15.063], [7.872, 10.272, 16.119], [5.061, 1.361, 14.888], [1.516, 0.934, 14.127], [4.371, 1.493, 16.08], [6.25, 8.891, 15.379], [9.29, 9.055, 17.937], [2.418, 0.044, 14.651], [3.36, 3.5, 14.497], [9.441, 6.309, 18.162], [9.964, 2.981, 15.56], [6.088, 1.246, 18.077], [7.117, 0.816, 12.872], [9.452, 3.815, 17.806]]}, "structure_after_r2SCAN": {"cell_angstrom": [10.5, 10.5, 29.0], "elements": "O O O O O O Si O O O O Si O Si O O O O O O Si Si O O O Si O O Si Si O O Si O O O Si Si O O O Si O Si O Si O O O O O Si Si Si O O Si Si O Si O Si O Si O O O Si O O O Si O O O Hf O O O Hf Hf Hf O O O Hf Hf O O O O O O O O O O O Hf O O Hf O Hf O Hf O O Hf Hf O O Hf O O Hf Hf Hf O O O O O Hf Hf Hf O O O O O O Hf O O O Hf Hf O O Hf Hf O O O O O O O B B O B B O Dy O O Dy O Dy O Dy O", "tags": "10001101011011010100010001101011110100110100101110011000110110110010001012112222121121221212222111111221211221212112211222212111121221121112221211111111111111111111", "positions_angstrom": [[3.621, 6.309, 12.071], [0.661, 9.747, 8.267], [6.392, 0.08, 6.002], [7.056, 6.276, 7.892], [10.3, 2.465, 11.95], [6.633, 4.636, 9.892], [3.548, 4.322, 8.514], [9.078, 0.199, 11.692], [1.014, 5.761, 5.644], [1.561, 8.893, 10.574], [7.527, 8.802, 13.113], [2.032, 4.522, 5.943], [10.603, 4.687, 14.351], [6.773, 9.611, 9.973], [0.21, 8.219, 6.149], [8.734, 2.249, 9.622], [8.786, 9.761, 6.992], [3.77, 5.147, 9.885], [6.623, 9.384, 8.416], [3.448, 2.837, 9.161], [7.683, 5.137, 8.823], [6.534, 5.288, 15.857], [4.848, 4.446, 7.544], [6.923, 8.059, 6.066], [3.56, 4.6, 5.291], [10.35, 5.716, 9.508], [8.352, 3.115, 19.477], [0.083, 6.417, 8.055], [1.571, 10.15, 9.551], [8.781, 2.547, 8.016], [7.385, 8.291, 10.536], [3.208, 3.697, 12.284], [3.134, 8.955, 15.164], [5.036, 4.578, 15.892], [0.452, 0.403, 5.888], [1.002, 0.271, 12.905], [10.4, 6.648, 6.445], [6.131, 1.59, 6.569], [10.46, 4.14, 9.922], [9.664, 7.975, 11.71], [1.228, 3.154, 5.494], [3.996, 4.829, 11.501], [7.602, 1.926, 7.128], [0.953, 1.858, 6.455], [0.856, 6.436, 10.513], [5.069, 4.354, 5.938], [8.768, 5.958, 9.736], [6.683, 6.416, 14.794], [8.207, 3.798, 11.701], [2.431, 1.623, 7.064], [10.278, 2.245, 7.509], [10.523, 0.852, 11.756], [9.446, 3.193, 10.797], [3.51, 1.493, 8.257], [5.62, 2.829, 5.617], [5.017, 1.381, 7.723], [8.076, 7.828, 11.962], [7.011, 4.895, 11.485], [8.871, 6.285, 5.959], [2.745, 6.776, 13.31], [0.836, 0.836, 10.333], [7.275, 6.494, 6.3], [7.546, 6.298, 12.071], [0.729, 7.77, 11.411], [2.263, 4.556, 7.555], [8.531, 4.134, 7.884], [6.254, 0.275, 10.832], [10.399, 9.663, 6.821], [6.222, 5.468, 5.545], [3.064, 0.186, 9.066], [1.403, 7.524, 12.848], [7.186, 9.444, 6.881], [5.442, 2.132, 13.95], [4.703, 9.464, 23.389], [4.779, 5.91, 19.658], [9.981, 7.248, 19.218], [9.939, 1.817, 21.387], [8.199, 7.024, 23.343], [8.205, 9.466, 23.392], [6.45, 3.065, 22.971], [6.629, 1.932, 19.335], [8.202, 0.406, 21.866], [6.495, 5.978, 17.467], [8.236, 0.602, 19.772], [4.7, 1.771, 23.338], [0.95, 9.722, 17.376], [4.705, 5.651, 21.866], [9.952, 9.787, 21.578], [2.891, 5.961, 17.782], [4.699, 4.214, 23.397], [3.644, 7.832, 14.117], [2.945, 1.811, 21.386], [1.205, 4.211, 23.401], [9.947, 7.065, 21.386], [6.454, 9.788, 21.574], [10.637, 0.106, 15.585], [6.145, 3.61, 18.46], [8.846, 1.183, 14.482], [2.765, 1.697, 19.273], [8.112, 5.895, 19.636], [3.268, 3.316, 18.167], [6.454, 8.316, 22.964], [6.448, 1.814, 21.383], [4.584, 4.737, 17.888], [8.2, 4.216, 23.401], [10.005, 1.94, 19.262], [7.766, 4.26, 16.1], [1.195, 1.769, 23.342], [9.949, 3.066, 22.976], [6.432, 7.342, 19.129], [6.454, 4.535, 21.582], [6.57, 8.688, 17.526], [8.202, 5.654, 21.871], [4.47, 9.001, 16.096], [1.179, 3.114, 19.438], [2.956, 8.313, 22.964], [1.206, 5.648, 21.869], [8.252, 9.811, 18.016], [4.717, 0.956, 19.591], [2.961, 7.06, 21.379], [8.194, 1.772, 23.344], [4.709, 7.022, 23.337], [9.953, 4.539, 21.589], [2.962, 7.282, 19.297], [4.702, 0.402, 21.864], [1.244, 4.573, 18.043], [1.216, 5.897, 19.759], [8.16, 8.387, 19.516], [1.128, 0.612, 19.793], [1.21, 7.019, 23.336], [2.795, 0.258, 17.814], [2.953, 4.533, 21.579], [9.953, 8.317, 22.969], [1.347, 8.397, 19.045], [4.567, 8.494, 19.051], [1.203, 9.46, 23.395], [8.304, 4.529, 18.051], [4.846, -0.239, 17.584], [5.968, -0.048, 14.465], [2.95, 9.785, 21.575], [1.201, 0.401, 21.868], [2.951, 3.064, 22.972], [1.916, 8.532, 16.12], [6.454, 7.063, 21.379], [5.547, 4.595, 12.068], [2.405, 5.532, 14.316], [1.656, 4.175, 16.039], [1.793, 1.972, 14.412], [9.902, 0.577, 17.848], [9.298, 0.135, 15.28], [1.29, 4.902, 14.884], [8.383, 9.779, 15.864], [5.36, 1.113, 14.878], [1.801, 0.677, 13.942], [4.701, 1.234, 16.071], [6.624, 8.524, 15.174], [9.827, 8.495, 17.642], [2.792, -0.179, 14.38], [3.632, 3.281, 14.346], [10.01, 5.745, 17.863], [10.3, 2.732, 15.241], [6.666, 0.72, 17.772], [7.278, 0.669, 12.855], [10.007, 3.261, 17.502]]}, "notes_on_the_results": {"known_limit": "Where our DFT code holds a lanthanide's 4f shell in the core, it uses pslibrary's PAW files with an added f projector. That projector was set by agreement with VASP, so a repeat in VASP isn't wholly independent. "}, "run_times": ["melt and quench of 2 cells with the learned potential PET-MAD, 64 runs (164 atoms): 2,063 to 5,415 s each on 4 vCPUs (AMD EPYC, Intel Xeon).", "r²SCAN relaxation in our DFT code, 128 runs (164 atoms): 121 to 945 s each on 16 vCPUs (AMD EPYC, Intel Xeon).", "HSE06 single point in our DFT code, 4 runs (164 atoms): 488 to 1,310 s each on 16 vCPUs (AMD EPYC, Intel Xeon)."]}